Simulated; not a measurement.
{"formula": "MnCN2", "space_group": "R-3m", "property": "magnetocrystalline anisotropy and orbital moments", "method": {"name": "r²SCAN with spin–orbit coupling, in the projected form, by second variation", "program": "dft", "known_error": "On insulators with first-row d³ or high-spin d⁵ ions in our tests, it missed the measured anisotropy by up to 0.35 meV per magnetic atom. On eight of those in the DFT code, second variation missed by up to 0.13 meV, which was half of that crystal's measured value, and gave the wrong sign for one with a tiny anisotropy. r²SCAN has no unique form for spins that can tilt. On 60 random magnets with small cells, in the DFT code but with older PAW data and coarser k-meshes, the spin–orbit part in its multicollinear form, which we trust less, differed from the projected form's by a median of 21%, and had the other sign for 6. In the projected form, second variation came within 10% of self-consistent runs for 56 of the 58 of those that had both."}, "notes": ["The anisotropy is for 0 K, and includes the dipolar energy. We haven't tested the orbital moments against measurements.", "The remaining notes are on the crystal's structure and ground state.", "A real form can lie above another if it is made at high pressure or temperature. DFT can also misrank two forms, as r²SCAN puts rutile above anatase, and hcp Co above bcc.", "r²SCAN can choose the wrong magnetic order, or give one to a crystal that really has none."], "caution": "Some of these results are doubtful; see the notes after them.", "structure": {"cell": {"a": 3.325, "c": 14.279}, "sites": [["Mn", "3a", 0, 0, 0], ["C", "3b", 0, 0, 0.5], ["N", "6c", 0, 0, 0.4139]], "relaxed_in": "r²SCAN", "starting_structure": "a measured one from the Crystallography Open Database"}, "values": {"anisotropy_constant_MJ_per_m3": -0.85, "anisotropy_energy_meV_per_magnetic_atom": -0.24, "easy_plane_at_right_angles_to": "c", "direction_is_clear_of_the_known_error": false, "orbital_moments_μB": {"spins along c": {"Mn": 0.002}, "spins along a": {"Mn": 0.002}}}, "ground_state": {"method": "r²SCAN", "program": "dft", "energy_above_hull_meV_per_atom": 6, "magnetic_order": "antiferromagnetic"}, "notes_on_the_results": {"notes": ["In the calculated order, spins are parallel out to 3.32 Å, and opposed in all of the Mn–Mn pairs at 5.13 Å and in none at 5.76 Å. The real crystal's pattern can be another.", "Spin–orbit coupling is added to the collinear state by second variation. In r²SCAN the spin moments within atomic spheres are Mn ±4.19 μB. Without spin–orbit coupling, and on a rough k-mesh, the gap is about 2.0 eV.", "The spins come out lying in the plane at right angles to c. Along c they cost 0.242 meV per magnetic atom more, so K = −0.85 MJ/m³. In our tests on insulators semilocal functionals have missed by as much as this K, so which direction is easiest is in some doubt.", "In meV per magnetic atom, the energy along a less that along c is made of +0.016 from spin–orbit coupling in second variation and −0.258 from the dipolar fields between the atoms (without a sample's shape). Half the change in each element's spin–orbit energy is Mn +0.007, C +0.004, N +0.005. That splits what two elements cause together equally between them, and would add up to the first part if second order were exact.", "Orbital moments are means over a site's atoms, projected on orthogonalised (Löwdin) atomic orbitals, in second variation, and positive where parallel to the atom's spin.", "The dipolar part is summed over the spin density of the run without spin–orbit coupling. It leaves out each atom's field on itself, taking an atom to be all the points that lie nearest to it. With touching spheres as the atoms, it would be −0.252 meV per magnetic atom, in place of −0.258.", "In its projected form, r²SCAN sees the spin density only along the direction that is being tested, so a tilt of the spins away from that direction has no exchange field.", "The finest k-mesh has 784 points, with a smearing of 0.05 eV. The directions are compared by their free energies at that smearing. The PAW data and the cutoff, of 561 eV, are the defaults of the DFT code.", "The remaining notes are on the crystal's structure and ground state.", "The crystal lies 6 meV per atom above another structure of this formula, one from our own calculations in space group P6_3/mmc.", "Without a U, the gap in r²SCAN of a compound with moments on an open d shell can be several times too narrow."]}, "run_times": {"this_property": ["r²SCAN single point (8 atoms, 98 k-points, spin-polarised): 3 s on 4 vCPUs (Intel Xeon).", "NumPy and SciPy, dipolar sum over the spin density: 1 s on 4 vCPUs (Intel Xeon).", "r²SCAN single point with force-theorem magnetic anisotropy, continued from the converged state, 2 runs (8 atoms, 98 k-points, spin-polarised): 10 s and 23 s (784-point k-mesh for the non-self-consistent bands) on 4 vCPUs (Intel Xeon).", "Together these used 2.5 vCPU-minutes."]}}